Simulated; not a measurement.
{"property": "migration barrier of a dopant or an impurity", "host": "Al2O3", "host_structure": "θ-phase", "guest": "Ar", "defect": "interstitial Ar", "charge": 0, "unpaired_electrons": 0, "choice_of_charge": "Only this charge was tried. It needn't be the stable one at a given Fermi level.", "definition": "The highest point of the lowest path that was found on which the guest can travel without end in at least one direction, counted from the defect's lowest form (a form is a relaxed local minimum), at a fixed charge and spin. As for diffusion in equilibrium, the path needn't pass through that form, though a guest that starts there has to get out of it first. The guest may take a host atom's site while that atom stays beside it (within 3.3 Å for the lowest form, unless the path has a lower one, and about 4.7 Å on the way, or 0.3 Å more in the larger cell). It leaves out the energy to form the defect, and any trapping at others.", "method": "Plane-wave PAW DFT in our DFT code, on the host's r²SCAN lattice, with the supercell fixed and all atoms free. Forms were relaxed from many starts and joined by climbing-image elastic bands, in r²SCAN at 420 eV, in 100 sites with one mean-value k-point. The search then went on from its low forms and hops in 240 sites with the Γ point. In all it took 101 relaxations and 73 bands in r²SCAN. r²SCAN's barrier is from single points on the deciding structures, at 520 eV with one mean-value k-point. HSE06's adds to each of those the change from r²SCAN to HSE06 in the 100-site cell, where both relaxed the forms and the bands. HSE06 had no search of its own. The barrier has no spin polarisation. Single points at 420 eV, with the searches' k-points, then tested the lowest form and the highest saddle against r²SCAN's triplet and, if that lay under 2.5 eV above, against a start with opposite spins. Warnings about magnetism can come from those. There is no zero-point, thermal, spin–orbit or added dispersion term.", "known_errors": "Against measured barriers of interstitials, r²SCAN missed 13 in covalent semiconductors, mostly silicon, by 0.11 eV on average (at worst 0.75 too low); 5 of H, Li and He in TiO₂, SnO₂ and In₂O₃ by 0.42 eV on average (at worst 1.15 too low); and 10 loosely measured ones, most in nitrides, by 0.43 eV on average (at worst 1.15 too low). HSE06 did about as well. None was of a halogen or in HfO₂, ZrO₂ or Al₂O₃, and a measured barrier can include trapping or be along a harder direction. The search can miss a lower form or path. A second one, with other random starts and twice the effort, moved 3 of 97 barriers by over 0.1 eV. VASP, on the same structures, came within 0.02 eV of 18 r²SCAN barriers of closed-shell defects in hosts with a gap, on average, and 0.11 at worst.", "migration_barrier_eV": {"r2SCAN": 0.36, "HSE06": 0.36}, "r2SCAN_barrier_is_for_travel": "along [0 1 0]", "directions": {"about": "These are r²SCAN's as relaxed, and those by extent count from form A. Directions and planes are in the conventional cell, and stand for their equivalents, which together may span more dimensions than one path does. All but the lowest had a lighter search, and so are upper bounds.", "r2SCAN_barriers_by_extent_of_travel_eV": {"along [0 1 0]": 0.36, "within the (1 0 0) plane": 3.2, "in all three dimensions": 3.25}}, "path": {"about": "Structures and energies here are r²SCAN's as relaxed, before the final single points, and energies count from form A. A letter stands for all of a form's copies by symmetry, and a hop may be taken either way. Up to five of the lowest forms are listed, with those on the path. Other atoms than those named may lie well off their sites.", "forms": {"A": {"r2SCAN_energy_eV": 0.0, "is": "Ar between the sites. Nearest to the guest are 6 O at 2.22 to 2.70 Å, 3 Al at 2.40 to 2.45 Å and at least 3 Al at 2.71 to 2.73 Å."}, "B": {"r2SCAN_energy_eV": 0.35, "is": "Ar between the sites. Nearest to the guest are 4 O at 2.24 to 2.42 Å and 4 Al at 2.37 to 2.72 Å."}, "C": {"r2SCAN_energy_eV": 0.61, "is": "Ar between the sites, with a displaced O atom 2.2 Å from it. Nearest to the guest are 4 O at 2.23 to 2.48 Å and 3 Al at 2.30 to 2.48 Å."}, "D": {"r2SCAN_energy_eV": 0.99, "is": "Ar on a site of O, with a displaced O atom 2.6 Å from it. Nearest to the guest are 3 Al at 2.30 to 2.47 Å and 8 O at 2.63 to 2.84 Å."}, "E": {"r2SCAN_energy_eV": 1.55, "is": "Ar 0.5 Å from a site of O, with a displaced O atom 2.3 Å from it. Nearest to the guest are 1 Al at 2.16 Å, 4 O at 2.30 to 2.54 Å and 2 Al at 2.38 to 2.55 Å."}}, "hops": [{"hop": 1, "between": ["A", "A"], "largest_moves": "Ar by 1.6 Å", "r2SCAN_energies_along_it_eV": [0.0, 0.17, 0.36, 0.18, 0.0], "is_the_highest": true}], "a_sequence_of_hops_that_repeats": [1], "at_the_highest_saddle": "Nearest to the guest are 2 O at 2.27 Å, 2 Al at 2.33 to 2.34 Å, 4 O at 2.53 to 2.61 Å and 2 Al at 2.64 Å."}, "r2SCAN_as_relaxed_by_sites_in_the_supercell_eV": {"100": 0.34, "240": 0.36, "100, for the larger cell's form and saddle": 0.34}, "structures": {"about": "The cells are the host's r²SCAN ones. The atoms are those within 4.5 Å of the guest, in Å from it, as r²SCAN relaxed them. The saddle needn't lie beside the lowest form.", "space_group": "C2/m (12)", "conventional_cell_ang": [[11.807, 0.0, 0.0], [0.0, 2.909, 0.0], [-1.365, 0.0, 5.451]], "supercell_ang": [[2.729, 8.728, -10.903], [2.729, -8.728, -10.903], [-13.171, 0.0, 5.451]], "lowest_form": ["Ar 0.00 0.00 0.00", "O -2.20 0.00 0.24", "O 1.48 1.54 -1.01", "O 1.48 -1.55 -1.01", "Al 1.70 1.50 0.77", "Al 1.70 -1.51 0.77", "Al -1.88 0.00 -1.57", "O 0.32 1.49 2.01", "O 0.32 -1.50 2.01", "O -0.37 0.00 -2.67", "Al 1.63 0.00 -2.17", "Al -1.76 1.52 1.43", "Al -1.76 -1.53 1.43", "O 2.57 0.00 1.06", "O -1.27 2.86 0.22", "O -1.27 -2.86 0.22", "O -1.72 0.00 2.70", "Al 0.15 0.00 3.34", "O -2.61 1.53 -1.86", "O -2.61 -1.54 -1.86", "Al -1.62 2.93 -1.50", "Al -1.62 -2.93 -1.50", "O 3.44 0.00 -1.83", "Al 1.58 2.95 -2.13", "Al 1.58 -2.95 -2.13", "O -0.30 2.90 -2.72", "O -0.30 -2.90 -2.72", "O 2.57 2.97 1.06", "O 2.57 -2.97 1.06", "O -3.56 1.61 1.20", "O -3.56 -1.62 1.20", "O 1.68 1.43 -3.50", "O 1.68 -1.44 -3.50", "O 1.99 0.00 3.69", "Al -4.13 0.00 0.71", "Al -0.17 1.45 -4.08", "Al -0.17 -1.45 -4.08", "O -1.72 2.92 2.73", "O -1.72 -2.92 2.73", "Al 0.15 2.89 3.34", "Al 0.15 -2.90 3.34"], "highest_saddle": ["Ar 0.00 0.00 0.00", "O -2.02 0.82 0.64", "O 2.02 -0.82 -0.64", "Al 1.85 -0.78 1.19", "Al -1.85 0.78 -1.19", "O 0.38 -0.77 2.38", "O -0.38 0.77 -2.38", "O 1.30 2.18 -0.63", "O -1.30 -2.18 0.63", "Al -1.73 -0.78 1.83", "Al 1.73 0.78 -1.83", "Al 1.62 2.20 1.11", "Al -1.62 -2.20 -1.11", "O 2.58 0.77 1.45", "O -2.58 -0.78 -1.45", "O 0.24 2.12 2.27", "O -0.24 -2.12 -2.27", "Al -1.68 2.25 1.77", "Al 1.68 -2.25 -1.77", "O -1.71 0.69 3.12", "O 1.71 -0.69 -3.12", "Al 0.15 0.70 3.69", "Al -0.15 -0.70 -3.70", "O -2.60 2.29 -1.49", "O 2.60 -2.30 1.49", "O -1.25 3.64 0.59", "O 1.25 -3.64 -0.59", "O 3.51 0.84 -1.53", "O -3.51 -0.84 1.53", "Al -1.61 3.68 -1.13", "Al 1.61 -3.68 1.13", "O -1.70 -2.19 3.12", "O 1.70 2.19 -3.12", "Al 0.17 -2.18 3.72", "Al -0.17 2.17 -3.72", "Al 1.55 3.65 -1.74", "Al -1.55 -3.65 1.74", "O -0.30 3.64 -2.35", "O 0.30 -3.64 2.35", "Al -4.14 0.76 1.11", "Al 4.14 -0.76 -1.11"]}, "warnings_in_any_run_including_those_set_aside": {"cutoff_below_recommended": "The cutoff of 420 eV is below the recommended 510 eV.", "neb_end_point": "The first end point is at least 3.407 eV higher than another geometry on the same side of the energy maximum, so the barrier from this end point is underestimated.", "lost_moment": "An atom or the cell lost its initial magnetic moment."}, "run_times": ["a first look at one charge, with several r²SCAN relaxations side by side, in our DFT code (101 atoms): 134 s on 16 vCPUs (AMD EPYC).", "a stretch of the search, which is many r²SCAN relaxations and elastic bands, in our DFT code, 2 runs (101 to 241 atoms): 1,890 to 4,056 s each on 16 vCPUs (AMD EPYC).", "r²SCAN single point, in our DFT code, 2 runs (101 atoms): 14 to 23 s each on 16 vCPUs (AMD EPYC).", "r²SCAN single point, at the higher cutoff and on the finer mesh, in our DFT code, 2 runs (241 atoms): 28 to 34 s each on 16 vCPUs (AMD EPYC).", "relaxations in r²SCAN and then in HSE06, in our DFT code (101 atoms): 72 s on 16 vCPUs (AMD EPYC).", "elastic bands in r²SCAN and then in HSE06, with their ends' relaxations, in our DFT code (101 atoms): 248 s on 16 vCPUs (AMD EPYC).", "HSE06 single point, in our DFT code (101 atoms): 59 s on 16 vCPUs (AMD EPYC).", "r²SCAN single points that test a closed shell against spin-polarised states, in our DFT code, 3 runs (101 to 241 atoms): 43 to 104 s each on 16 vCPUs (AMD EPYC)."]}